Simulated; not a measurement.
{"formula": "CeNiAl4", "space_group": "Cmcm", "property": "plasma frequency and Fermi velocity", "method": {"name": "r²SCAN", "program": "The DFT code and BoltzTraP2 26.3.1", "known_error": "In our tests on 28 metals, its plasma frequencies missed the measured ones by 13% in the median and were mostly too high, most of all in the magnets Fe and FeSn, at 1.7 and 2.6 times the measured."}, "notes": ["BoltzTraP2 interpolated the bands from 13021 irreducible k-points. The sums over the Fermi surface are at 300 K, without spin–orbit coupling, averaged over magnetic domains. The plasma frequency is Drude's, unscreened. All electrons are taken to have one mean free path λ, which isn't calculated. Correlations that make electrons heavier are left out.", "These are the figures of the magnetic order that is given, and can change much with that order.", "Where Ce's 4f states lie at the Fermi level, their correlation can make the real velocity and plasma frequency far lower.", "The remaining notes are on the crystal's structure and ground state.", "r²SCAN leaves the 4f electron of trivalent Ce at the Fermi level, which can make an insulator a metal. A partly filled 4f shell has several states in r²SCAN, and a calculation can end in one that is up to 0.1 eV per atom above the lowest.", "r²SCAN can give a metal moments that are too large, or that the real one lacks, and can choose the wrong order."], "caution": "The crystal's structure or ground state is in some doubt; see the notes after the results.", "structure": {"cell": {"a": 4.113, "b": 15.631, "c": 6.597}, "sites": [["Ce", "4c", 0, 0.3856, 0.25], ["Ni", "4c", 0, 0.7257, 0.25], ["Al", "4a", 0, 0, 0], ["Al", "4c", 0, 0.5789, 0.25], ["Al", "8f", 0, 0.1911, 0.0537]], "relaxed_in": "r²SCAN", "starting_structure": "a calculated one from the Materials Project"}, "values": {"plasma_frequency_eV": 2.21, "rms_fermi_velocity_1e5_m_per_s": 2.42, "resistivity_times_mean_free_path_1e-16_ohm_m2": 28.7, "lowest_plasma_frequency_eV": 2.0, "highest_plasma_frequency_eV": 2.5, "resistivity_times_mean_free_path_along_best_axis_1e-16_ohm_m2": 23.3, "resistivity_times_mean_free_path_along_worst_axis_1e-16_ohm_m2": 32.5}, "ground_state": {"method": "r²SCAN", "program": "dft", "energy_above_hull_meV_per_atom": 1, "magnetic_order": "antiferromagnetic"}, "notes_on_the_results": {"notes": ["The plasma frequency is 2.50 eV along a, 2.10 along c and 2.00 along b, with a root mean square of 2.21. On their own k-mesh, these sums have 0.56 states per eV and atom at the Fermi level.", "The resistivity times λ is 23.3 × 10⁻¹⁶ Ω m² along a, 32.3 along c and 32.5 along b, with a harmonic mean of 28.7.", "The remaining notes are on the crystal's structure and ground state.", "In its magnetic order, a distortion shifts atoms by up to 0.01 Å, which is averaged out in the structure that is given."]}, "run_times": {"this_property": ["r²SCAN single point with band energies, 59 runs (24 atoms, 216 k-points, spin-polarised): from 8.4 min (bands at 106 k-points) to 12 min (bands at 320 k-points) on 16 vCPUs (AMD EPYC), summing to 10 h.", "BoltzTraP2, band interpolation and Boltzmann transport, 4 runs (24 atoms, 24 bands): from 5 s (106 irreducible k-points) to 25 s (2,100 irreducible k-points) on 4 vCPUs (AMD EPYC), summing to 42 s.", "BoltzTraP2, band interpolation and Boltzmann transport, 2 runs (24 atoms, 24 bands): 98 s (6,157 irreducible k-points) and 18 min (13,021 irreducible k-points) on 32 vCPUs (Intel Xeon).", "Together these used 172 vCPU-hours."]}}